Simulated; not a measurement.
{"formula": "Eu2In", "space_group": "Pnma", "property": "magnetic moments under pressure", "method": {"name": "r²SCAN, from cells of slightly less and more volume with the shape and atoms relaxed, at 0 K", "program": "dft", "known_error": "In our tests of r²SCAN on three strongly magnetic metals, the net moment's fall with pressure was within 12% of the measured one in two of them, but three times too small in YFe₂, and in 29 crystals whose d ln m/d ln V was 1 or more, another meta-GGA found no magnetic order in half, and typically differed by a factor of two in the rest."}, "notes": ["The remaining notes are on the crystal's structure and ground state.", "r²SCAN puts Eu's filled 4f levels too high, which narrows the gap of a compound of divalent Eu or closes it, and its volume can be 5% too small.", "r²SCAN can choose the wrong magnetic order in a metal."], "caution": "The crystal's structure or ground state is in some doubt; see the notes after the results.", "structure": {"cell": {"a": 7.241, "b": 5.487, "c": 10.211}, "sites": [["Eu", "4c", 0.0239, 0.25, 0.2067], ["Eu", "4c", 0.1886, 0.25, 0.577], ["In", "4c", 0.2263, 0.25, 0.9004]], "relaxed_in": "r²SCAN", "starting_structure": "a measured one from the Crystallography Open Database"}, "values": {"log_moment_slope_with_log_volume": 0.04, "hydrostatic_bulk_modulus_GPa": 25.0}, "ground_state": {"method": "r²SCAN", "program": "dft", "energy_above_hull_meV_per_atom": 0, "magnetic_order": "antiferromagnetic"}, "notes_on_the_results": {"notes": ["With 2% less and more volume (steps of 0.02 in ln V), and the shape and atoms relaxed, in the same magnetic order, the pressure changes by +0.52 and −0.48 GPa, which is a bulk modulus of 25.0 GPa. Each 1% of volume changes a by 0.51%, b by 0.17% and c by 0.32%.", "The integral of the spin density's size, which is 4.94 μB per atom, changes by −0.07% when squeezed and by +0.07% when stretched, so d ln m/d ln V is 0.04.", "The remaining notes are on the crystal's structure and ground state.", "Its volume ends 5% smaller than in the measured structure from which it began, which is beyond the usual error.", "Learned potentials relaxed some other structures of this formula and put them higher, and DFT didn't calculate them, so one may still be lower."]}, "run_times": {"this_property": ["r²SCAN relaxation in a fixed cell, 8 runs (12 atoms, 224 k-points, spin-polarised): from 36 s (1 step) to 4.0 min (3 steps) on 16 vCPUs, summing to 21 min."]}}